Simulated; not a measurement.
{"material": "amorphous As₂₀S₄₀Se₄₀", "nominal_atomic_percent": {"As": 20.0, "S": 40.0, "Se": 40.0}, "how_its_cells_were_made": "A learned potential (a NEP) cooled 6 melts of about 100 atoms (starting temperature 1200 K) at 0.7 K/ps, under 0.3 GPa, and another, PET-MAD, annealed them. VASP, in r²SCAN+rVV10 without spin, then relaxed each glass's atoms and volume at 0 K. The melts were cooled under a load, which was chosen to bring six trial glasses near their measured densities. So fast a quench leaves more disorder than a real glass has, and the composition may really crystallise or unmix.", "cells": 6, "density": {"method": "The volume that VASP's r²SCAN+rVV10 gave after the learned potential's quench.", "known_error": "It was about 4% under the measured density in 32 chalcogenide glasses and films.", "g_per_cm3": 3.47}, "thermal_conductivity": {"method": "Calculated by the harmonic theory of Allen and Feldman, in r²SCAN+rVV10 without spin, by our plane-wave PAW DFT code. That relaxed each cell's atoms again at its volume, to 0.003 eV/Å, and found its force constants by perturbation theory, at 300 eV and Γ. They were interpolated to 4×4×4 wavevectors, with the long-ranged forces of the Born charges. Those forces are left out in cell 6, where the filled and empty levels at that k-point, which may be a defect's, lie within 0.5 eV, and the levels there are smeared by 0.05 eV. A mode's diffusivity sums its couplings to the others by the heat flux, and we gave that sum's delta function a Gaussian's standard deviation of 0.45 to 0.47 meV, which is four spacings of the lower half of the modes. The modes have Bose–Einstein statistics, and the structure is frozen at every temperature. Anharmonicity, the long free paths of sound waves, any electrons' heat and a film's interfaces are left out.", "known_error": "It usually reads low, and it failed its check on changes. For about 35 chalcogenide glasses and films at room temperature, it gave a median of about 0.75 of the measured value, and 0.6 to 1.15 for eight in ten. Most bulk selenides read about 0.7, as did Ge₂Sb₂Te₅, the best-measured film, while one laboratory's films and two Te-rich glasses mostly read high. It followed the changes among bulk Ge–Ga–Se glasses, but among like tellurides it did worse than assuming none. Other temperatures are unchecked, and many such glasses soften or crystallise below 600 K.", "numerical_tests": "In tests on about ten chalcogenide cells, another k-point moved the value at 300 K by up to 4%, and the recommended 500 eV by about 1% at most. Leaving out the Born charges' forces lowered it by 2 to 6%. VASP's force constants, with our own sum, gave 7% more in one cell. Twice the atoms moved GeSe₂'s by −1 ± 3%.", "cautions": ["Some of these results are doubtful; see the notes after them."], "at_300_k_w_per_m_k": 0.134, "its_standard_error_over_the_cells": 0.004, "by_cell_at_300_k_w_per_m_k": {"1": 0.141, "2": 0.132, "3": 0.131, "4": 0.131, "5": 0.122, "6": 0.147}, "thermal_diffusivity_at_300_k_mm2_per_s": 0.0998, "by_temperature_w_per_m_k": {"100 K": 0.123, "150 K": 0.129, "200 K": 0.132, "250 K": 0.133, "300 K": 0.134, "400 K": 0.135, "500 K": 0.135, "600 K": 0.136}, "notes_on_the_results": {"cautions": ["In cell 5, some interpolated modes away from Γ are imaginary, and are left out."]}}, "minimum_thermal_conductivity": {"method": "Cahill and Pohl's formula, for comparison, with the speeds of sound from Voigt's averages of VASP's r²SCAN+rVV10 elastic constants. For those a learned potential proposed how the ions follow a strain.", "known_error": "It reads high. For about 35 chalcogenides, the value at 300 K was a median 1.3 times the measured one, and 1.1 to 2.1 for eight in ten. Such cells' Young's moduli average about 14% under the measured ones, so the speeds are probably a little low.", "longitudinal_and_transverse_speeds_km_per_s": [2.2, 1.16], "at_300_k_w_per_m_k": 0.27, "at_high_temperature_w_per_m_k": 0.27}, "thermodynamics": {"method": "Our harmonic sums over the same r²SCAN+rVV10 modes of our DFT code, at constant volume.", "known_error": "They weren't checked against measurements. They leave out anharmonicity, expansion, the glass transition and the configurational entropy.", "heat_capacity_j_per_g_k": {"100 K": 0.263, "150 K": 0.321, "200 K": 0.355, "250 K": 0.375, "300 K": 0.387, "400 K": 0.4, "500 K": 0.407, "600 K": 0.411}, "vibrational_entropy_at_300_k_j_per_k_and_mole_of_atoms": 38.6, "zero_point_energy_mev_per_atom": 32.5}, "vibrations": {"method": "Our sums over the same harmonic r²SCAN+rVV10 modes and Allen–Feldman diffusivities of our DFT code, with the cells pooled. A participation ratio is 1 where all atoms share a mode's energy equally.", "known_error": "They weren't checked against measurements. In four cells of various glasses, VASP's wavenumbers agreed within about 5 cm⁻¹ (root mean square). So small a cell describes the lowest band poorly, and overstates a localised mode's participation ratio.", "columns": ["per cent of the modes", "their mean diffusivity in mm²/s", "per cent of the conductivity at 300 K", "their mean participation ratio at Γ", "per cent of the infrared intensity at Γ, by the Born charges of cells 1, 2, 3, 4 and 5"], "by_wavenumber_per_cm": {"0 to 50": [16.6, 0.28, 50.6, 0.43, 1.2], "50 to 100": [21.5, 0.145, 33.5, 0.41, 5.4], "100 to 150": [14.7, 0.066, 10.3, 0.29, 5.4], "150 to 200": [9.0, 0.023, 2.2, 0.13, 5.8], "200 to 250": [10.0, 0.013, 1.3, 0.08, 22.4], "250 to 300": [7.0, 0.007, 0.5, 0.06, 12.6], "300 to 350": [8.4, 0.014, 1.1, 0.07, 27.8], "350 to 400": [8.6, 0.008, 0.6, 0.05, 14.7], "400 to 450": [1.9, 0.001, 0.0, 0.03, 2.6], "450 to 500": [1.9, 0.001, 0.0, 0.03, 1.7], "500 to 550": [0.4, 0.0, 0.0, 0.02, 0.4]}}, "dielectric_response": {"method": "Perturbation theory in r²SCAN+rVV10 by our DFT code, on one shifted k-point, with the ions' part from the harmonic modes at Γ. One soft mode can dominate that part in a cell, so these are medians over cells 1, 2, 3, 4 and 5.", "known_error": "These weren't checked against measurements, and defect levels in a quenched cell's gap can inflate them. In 99 chalcogenide cells the electronic constant was a median 6% above that of a method in VASP, and the static one 9%.", "electronic_dielectric_constant": 6.54, "static_dielectric_constant": 8.9, "mean_born_charges_e": {"As": 1.66, "S": -0.54, "Se": -0.27}}, "run_times": ["r²SCAN+rVV10 relaxation, perturbation theory with a field and Allen–Feldman sums in our DFT code, 5 runs (100 atoms): 782 to 934 s each on 16 vCPUs (AMD EPYC).", "r²SCAN+rVV10 relaxation, perturbation theory and Allen–Feldman sums in our DFT code (100 atoms): 788 s on 16 vCPUs (AMD EPYC)."]}